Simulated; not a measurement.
{"formula": "Mn4As3P", "space_group": "Pmm2", "property": "plasma frequency and Fermi velocity", "method": {"name": "r²SCAN", "program": "The DFT code and BoltzTraP2 26.3.1", "known_error": "In our tests on 28 metals, its plasma frequencies missed the measured ones by 13% in the median and were mostly too high, most of all in the magnets Fe and FeSn, at 1.7 and 2.6 times the measured."}, "notes": ["BoltzTraP2 interpolated the bands from 1728 irreducible k-points. The sums over the Fermi surface are at 300 K, without spin–orbit coupling. The plasma frequency is Drude's, unscreened. All electrons are taken to have one mean free path λ, which isn't calculated. Correlations that make electrons heavier are left out.", "These are the figures of the magnetic order that is given, and can change much with that order.", "The remaining notes are on the crystal's structure and ground state.", "r²SCAN can give a metal moments that are too large, or that the real one lacks, and can choose the wrong order.", "r²SCAN's large moments on Mn made several metals' volumes over 5% too large in our tests."], "values": {"plasma_frequency_eV": 4.94, "rms_fermi_velocity_1e5_m_per_s": 6.22, "resistivity_times_mean_free_path_1e-16_ohm_m2": 13.3, "lowest_plasma_frequency_eV": 4.7, "highest_plasma_frequency_eV": 5.28, "resistivity_times_mean_free_path_along_best_axis_1e-16_ohm_m2": 11.5, "resistivity_times_mean_free_path_along_worst_axis_1e-16_ohm_m2": 14.6, "spin_polarisation_of_current_percent": 47}, "structure": {"cell": {"a": 3.691, "b": 5.653, "c": 6.412}, "sites": [["Mn", "2g", 0, 0.2553, 0], ["Mn", "2h", 0.5, 0.2536, 0.4842], ["As", "1a", 0, 0, 0.3262], ["As", "1b", 0, 0.5, 0.6597], ["As", "1c", 0.5, 0, 0.8246], ["P", "1d", 0.5, 0.5, 0.1592]], "relaxed_in": "r²SCAN", "starting_structure": "a calculated one from the Open Quantum Materials Database"}, "ground_state": {"method": "r²SCAN", "program": "dft", "energy_above_hull_meV_per_atom": 17, "magnetic_order": "ferromagnetic"}, "notes_on_the_results": {"notes": ["The plasma frequency is 5.28 eV along b, 4.82 along a and 4.70 along c, with a root mean square of 4.94.", "The resistivity times λ is 11.5 × 10⁻¹⁶ Ω m² along b, 14.2 along a and 14.6 along c, with a harmonic mean of 13.3.", "The mean plasma frequency is 4.23 eV for the majority spin and 2.55 eV for the minority spin, which add in squares. In these sums the two spins have 0.21 and 0.19 states per eV and atom, with root-mean-square velocities of 7.34 and 4.66 × 10⁵ m/s. With one relaxation time, the current's spin polarisation is 47%, in favour of the majority spin.", "The remaining notes are on the crystal's structure and ground state.", "The crystal's relaxation began in space group Pm with 8 atoms in the primitive cell, and ended within 0.03 Å of the higher symmetry of space group Pmm2."]}, "run_times": {"this_property": ["r²SCAN single point with band energies, 10 runs (8 atoms, 704 k-points, spin-polarised): from 31 s (bands at 105 k-points) to 46 s (bands at 320 k-points) on 16 vCPUs (AMD EPYC), summing to 6.5 min.", "BoltzTraP2, band interpolation and Boltzmann transport, 4 runs (8 atoms): from 12 s (11 bands, 105 irreducible k-points) to 34 s (12 bands, 1,728 irreducible k-points) on 4 vCPUs (AMD EPYC), summing to 75 s.", "Together these used 1.8 vCPU-hours."]}}